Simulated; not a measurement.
{"formula": "MgZnGa2", "space_group": "Pnma", "property": "Bader charges", "method": {"name": "r²SCAN, with Bader's analysis of the density", "program": "our DFT code", "known_error": "In our tests on over 100 crystals, our DFT code's and VASP's mean charges of an element differed by 0.01 e in the median, and by about 0.3 e at most, in perchlorates, where our DFT code's match a calculation with all the electrons."}, "notes": ["Sites are numbered by element in the order of the structure's list, and are given only where an element's atoms differ by 0.05 e or more.", "A Bader charge is not an oxidation state: in a salt it's usually smaller, and in an alloy it also counts how the atoms share the space.", "Our own script averages the atoms' charges, and gives any maximum of the density on a bond between two like atoms of a non-metal or metalloid to those atoms.", "Electrons between the atoms, as in an electride, count as an atom's unless the density has a maximum there."], "structure": {"cell": {"a": 6.714, "b": 4.106, "c": 10.016}, "sites": [["Mg", "4c", 0.24, 0.25, 0.1801], ["Zn", "4c", 0.0579, 0.25, 0.9109], ["Ga", "4c", 0.2031, 0.25, 0.4706], ["Ga", "4c", 0.4512, 0.25, 0.8347]], "relaxed_in": "r²SCAN", "starting_structure": "a calculated one from the Alexandria database"}, "values": {"mean_charges_e": {"Mg": 1.56, "Zn": -0.31, "Ga": -0.63}, "charges_of_unlike_sites_e": {"Ga1": -0.47, "Ga2": -0.78}, "mean_basin_volumes_Å3": {"Mg": 6.8, "Zn": 18.3, "Ga": 21.9}}, "ground_state": {"method": "r²SCAN", "program": "our DFT code", "energy_above_hull_meV_per_atom": 35, "magnetic_order": "none"}, "run_times": {"this_property": ["Our DFT code, r²SCAN single point with Bader charges (16 atoms, 336 k-points): 18 s on 16 vCPUs (AMD EPYC)."]}}